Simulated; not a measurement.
{"formula": "Li2(OH)At", "space_group": "Pnma", "property": "refractive index and optical absorption", "method": {"name": "r²SCAN with spin–orbit coupling, by independent particles, with the shift that would give HSE06's gap without the coupling, and without excitons, local fields or phonons", "program": "dft", "known_error": "In our tests it missed 15 measured gaps of compounds of Tl, Pb or Bi by 0.4 eV on average, mostly too low, and eight refractive indices were 4% too high."}, "notes": ["Each transition is smeared by 0.1 eV, which limits how well an onset is placed.", "The remaining notes are on the crystal's structure and ground state.", "Nearly all the compounds of At from which the hull is built are copies of like elements' compounds, so a missing competing phase is likelier than usual.", "Spin–orbit coupling, left out unless a result names it, is strong in At. In our r²SCAN tests it raised four astatides' formation energies by 0.2 eV per At atom, lowered KAtF₄'s by as much, and narrowed the astatides' gaps by up to 0.9 eV.", "The gap in r²SCAN is typically 20 to 30% too narrow, by our tests.", "With spin–orbit coupling a gap in r²SCAN is usually too narrow, so it needn't be nearer the real one than the gap without."], "values": {"refractive_index_at_long_wavelengths": 1.79, "electronic_permittivity": 3.21, "refractive_index_at_589_nm": 1.85, "refractive_index_at_589_nm_by_polarisation": {"along a": 1.83, "along b": 1.83, "along c": 1.89}, "birefringence_at_long_wavelengths": 0.058, "birefringence_at_589_nm": 0.063, "abbe_number": 18, "onset_of_direct_absorption_at_1_per_μm_eV": 3.61, "onset_above_band_gap_eV": 0.05, "onset_of_direct_absorption_at_10_per_μm_eV": 4.57, "direct_absorption_at_589_nm_per_μm": 0, "efficiency_of_an_ideal_solar_cell_0.5_μm_thick_by_direct_absorption_percent": 0.9}, "structure": {"cell": {"a": 10.522, "b": 5.583, "c": 6.885}, "sites": [["Li", "8d", 0.1077, 0.0008, 0.0586], ["O", "4c", 0.4809, 0.25, 0.4223], ["H", "4c", 0.4511, 0.25, 0.2892], ["At", "4c", 0.3315, 0.25, 0.92]], "relaxed_in": "r²SCAN", "starting_structure": "a guess, made by putting other elements into another crystal's structure, with its cell estimated from like compounds, by learned potentials and a fit to DFT's volumes"}, "ground_state": {"method": "r²SCAN", "program": "dft", "energy_above_hull_meV_per_atom": 0, "magnetic_order": "none"}, "notes_on_the_results": {"notes": ["Every transition is moved up by 0.38 eV, which without the coupling would make the least direct gap 4.34 eV, as in HSE06. The coupling narrows r²SCAN's least direct gap by 0.78 eV, to 3.18 eV, which the shift makes 3.56 eV. It narrows r²SCAN's band gap by 0.77 eV, and the same change turns the 4.33 eV in HSE06 into 3.56 eV.", "Some polarisation reaches 1 per μm at 3.56 eV, and at 3.65 eV all of them do, a spread of 0.09 eV. By axis, it is first reached at 3.65 eV along a, 3.56 eV along b and 3.64 eV along c.", "Up to 11 eV, the mean ε₂, smoothed by 0.1 eV, has a peak of 4.4 at 6.7 eV.", "Without the coupling, by the same functional and shift, absorption would reach 1 per μm at 4.37 eV, which is 0.04 eV above its band gap of 4.33 eV; the spread between polarisations would be 0.09 eV; the index at 589 nm would be 1.82; the Abbe number would be 23.3; a film's efficiency would be 0.0%."]}, "run_times": {"this_property": ["r²SCAN single point (20 atoms, 24 k-points): 5 s on 4 vCPUs (AMD EPYC).", "HSE06 single point with band energies (20 atoms, 18 k-points, bands at 6 k-points): 15 s on 16 vCPUs (AMD EPYC).", "r²SCAN+SOC single point with band energies (20 atoms, 24 k-points, with a search for the band edges over many further k-points): 3.2 min on 16 vCPUs (AMD EPYC).", "r²SCAN+SOC single point with independent-particle optics (20 atoms, 60 k-points, 1,620-point k-mesh for the optics, 156 empty bands): 45 min on 32 vCPUs (Intel Xeon).", "r²SCAN single point with independent-particle optics (20 atoms, 60 k-points, 1,620-point k-mesh for the optics, 78 empty bands): 2.0 min on 16 vCPUs (AMD EPYC).", "r²SCAN single point with independent-particle optics (20 atoms, 48 k-points, 78 empty bands, k·p interpolation between the k-points): 4.0 min on 4 vCPUs (AMD EPYC).", "Together these used 26 vCPU-hours."]}}